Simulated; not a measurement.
{"formula": "La3Ge3Br2", "space_group": "C2/m", "property": "plasma frequency and Fermi velocity", "method": {"name": "r²SCAN+rVV10", "program": "The DFT code and BoltzTraP2 26.3.1", "known_error": "In our tests on 28 metals, its plasma frequencies missed the measured ones by 13% in the median and were mostly too high, most of all in the magnets Fe and FeSn, at 1.7 and 2.6 times the measured."}, "notes": ["BoltzTraP2 interpolated the bands from 2770 irreducible k-points. The sums over the Fermi surface are at 300 K, without spin–orbit coupling. The plasma frequency is Drude's, unscreened. All electrons are taken to have one mean free path λ, which isn't calculated. Correlations that make electrons heavier are left out."], "structure": {"cell": {"a": 18.658, "b": 4.337, "c": 10.878, "beta": 98.07}, "sites": [["La", "4i", 0.0312, 0, 0.3307], ["La", "4i", 0.1125, 0, 0.9888], ["La", "4i", 0.1771, 0, 0.6467], ["Ge", "4i", 0.4076, 0, 0.2199], ["Ge", "4i", 0.4323, 0, 0.4552], ["Ge", "4i", 0.4769, 0, 0.8843], ["Br", "4i", 0.2008, 0, 0.3692], ["Br", "4i", 0.2753, 0, 0.8913]], "relaxed_in": "r²SCAN+rVV10", "starting_structure": "a measured one from the Crystallography Open Database"}, "values": {"plasma_frequency_eV": 1.82, "rms_fermi_velocity_1e5_m_per_s": 3.55, "resistivity_times_mean_free_path_1e-16_ohm_m2": 55.0, "lowest_plasma_frequency_eV": 0.72, "highest_plasma_frequency_eV": 2.78, "resistivity_times_mean_free_path_along_best_axis_1e-16_ohm_m2": 24.8, "resistivity_times_mean_free_path_along_worst_axis_1e-16_ohm_m2": 259}, "ground_state": {"method": "r²SCAN+rVV10", "program": "dft", "energy_above_hull_meV_per_atom": 0, "magnetic_order": "none"}, "notes_on_the_results": {"notes": ["The plasma frequency is 2.78 eV along b, 1.30 along c and 0.72 normal to the bc plane, with a root mean square of 1.82. On their own k-mesh, these sums have 0.27 states per eV and atom at the Fermi level.", "The resistivity times λ is 24.8 × 10⁻¹⁶ Ω m² along b, 96.1 at 3° from c and 259 at 3° from the normal to the bc plane, with a harmonic mean of 55.0."]}, "run_times": {"this_property": ["r²SCAN+rVV10 single point with band energies, 10 runs (16 atoms, 108 k-points): from 17 s (bands at 60 k-points) to 4.7 min (bands at 1,385 k-points) on 16 vCPUs (AMD EPYC), summing to 18 min.", "BoltzTraP2, band interpolation and Boltzmann transport, 5 runs (16 atoms): from 2 s (6 bands, 60 irreducible k-points) to 39 s (6 bands, 2,770 irreducible k-points) on 4 vCPUs (AMD EPYC), summing to 55 s.", "Together these used 4.9 vCPU-hours."]}}